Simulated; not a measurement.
{"formula": "MgWO4", "space_group": "P2/c", "property": "the elastic constants, and the bulk, shear and Young's moduli", "method": {"name": "small strains, starting from the crystal as relaxed in revPBE+D3", "program": "our DFT code", "run_in": "revPBE+D3", "as_run": ["Our DFT code strained the relaxed crystal, in revPBE+D3."], "in_general": "The cell is strained slightly along each independent direction, its atoms are relaxed, and the elastic constants are read from the stresses, in the ground state's own method and magnetic order. The moduli are Hill's means for a dense polycrystal at 0 K. They say how a perfect crystal gives at first, and nothing of when it yields or breaks. Our DFT code, VASP or ABINIT gives the forces and stresses, and our own scripts fit the constants to them. Outside our DFT code they also relax the atoms, and they correct VASP's stress for its cutoff."}, "notes": ["Our DFT code strained the relaxed crystal, in revPBE+D3."], "structure": {"cell": {"a": 4.698, "b": 5.714, "c": 4.945, "beta": 90.53}, "sites": [["Mg", "2e", 0, 0.1725, 0.25], ["W", "2f", 0.5, 0.6822, 0.25], ["O", "4g", 0.2433, 0.1221, 0.5992], ["O", "4g", 0.2821, 0.3932, 0.0629]], "relaxed_in": "revPBE+D3", "starting_structure": "a measured one from the Crystallography Open Database"}, "values": {"bulk_modulus_in_GPa": 140, "shear_modulus_in_GPa": 63, "Young's_modulus_in_GPa": 165}, "notes_on_the_results": {"notes": ["Elastic constants in GPa (atoms relaxed under strains of about 1%, x along a and y in the plane of a and b): C₁₁ = 217, C₁₂ = 95.2, C₁₃ = 96.0, C₂₂ = 214, C₂₃ = 87.5, C₃₃ = 277, C₄₄ = 73.1, C₅₅ = 86.3, C₆₆ = 42.0, C₁₅ = 10.7, C₂₅ = −5.8, C₃₅ = 23.3, C₄₆ = −22.8.", "A polycrystal, by Hill's mean: bulk modulus 140 GPa, shear modulus 63.4 GPa, Young's modulus 165 GPa, Poisson's ratio 0.30."]}, "run_times": {"this_calculation": ["Our DFT code, revPBE+D3 relaxation in a fixed cell for the elastic constants, 5 runs (12 atoms, 150 k-points): from 8 s (2 steps) to 44 s (6 steps) on 4 vCPUs (AMD EPYC), summing to 3.0 min.", "Our DFT code, revPBE+D3 relaxation in a fixed cell for the elastic constants, 4 runs (12 atoms, 150 k-points, 7 steps): 12 to 40 s each on 16 vCPUs (AMD EPYC), summing to 77 s.", "Together these used 32 vCPU-minutes."]}}